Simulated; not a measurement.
{"formula": "SnIr2Te6", "space_group": "C2/m", "property": "orbital make-up of the electronic states", "method": {"name": "r²SCAN+rVV10, with Löwdin's projections of the states", "program": "our DFT code", "known_error": "In our tests on 61 crystals, our DFT code and VASP agreed within 0.05 eV on a centre and 1 point on a share nine times in ten, but another choice of orbitals often changes a share by 10 to 60% of itself, and typically moves a centre by 0.1 eV, or by 0.3 for an early metal's d and 0.7 for a metal's p."}, "notes": ["Our DFT code projects the states on free atoms' orbitals, made orthogonal by Löwdin's method, and our own script averages over energy, so counts and shares are approximate.", "A shell's centre is the mean energy of the middle 80% of its filled states, over all its element's atoms, and its marks are the means around their 10% and 90% points. Its count includes its share of the bonds, so a formally empty shell has one too.", "Energies are from the Fermi level, and states are counted down to −12 eV, or −17 for Sn 5s, Sn 5p, Te 5s and Te 5p. A shell may have gaps between its marks, so its centre is a mean and needn't be a level. Weight in a distant band can pull a mark far out, and the centre too.", "Densities of states are of both spins, and are converged to about 5%, except beside narrow peaks and in dips. Those at the Fermi level are averaged over about 0.1 eV, so beside a steep edge they take in its tail.", "The rest of the states lies in shells that aren't named, such as most elements' outer s, or in no orbital, as between the atoms. Most metals' empty p shells aren't projected on, so their neighbours' counts and shares take in part of that weight.", "These states are calculated without spin–orbit coupling, which would split Ir 5d, Sn 5p and Te 5p."], "values": {"filled_shells": {"Sn 5s": {"electrons_per_atom": 1.7, "centre_eV": -7.06, "lower_mark_eV": -11.2, "upper_mark_eV": -1.7}, "Sn 5p": {"electrons_per_atom": 2.2, "centre_eV": null, "lower_mark_eV": null, "upper_mark_eV": -1.4}, "Ir 5d": {"electrons_per_atom": 8.1, "centre_eV": -3.09, "lower_mark_eV": -5.3, "upper_mark_eV": -1.3}, "Te 5s": {"electrons_per_atom": 1.8, "centre_eV": -11.86, "lower_mark_eV": -13.2, "upper_mark_eV": -7.2}, "Te 5p": {"electrons_per_atom": 4.1, "centre_eV": -3.62, "lower_mark_eV": -6.4, "upper_mark_eV": -1.0}}, "states_at_the_fermi_level_per_eV_per_atom": 0.4, "mean_states_per_eV_per_atom_in_ranges_from_the_fermi_level": {"−1.5 to 0 eV": 0.57, "−0.3 to 0 eV": 0.34, "0 to 0.3 eV": 0.35, "0 to 1.5 eV": 0.4}, "shares_at_the_fermi_level_percent": {"Te 5p": 62, "Ir 5d": 21, "Sn 5s": 6, "Te 5s": 5, "Sn 5p": 3, "the rest": 4}, "states_at_the_fermi_level_per_eV_per_atom_of_its_element": {"Sn 5s": 0.21, "Sn 5p": 0.09, "Ir 5d": 0.37, "Te 5s": 0.028, "Te 5p": 0.37}}, "structure": {"cell": {"a": 21.077, "b": 4.078, "c": 5.719, "beta": 93.3}, "sites": [["Sn", "2a", 0, 0, 0], ["Ir", "4i", 0.3338, 0, 0.5345], ["Te", "4i", 0.1323, 0, 0.1875], ["Te", "4i", 0.2182, 0, 0.7114], ["Te", "4i", 0.4451, 0, 0.3333]], "relaxed_in": "r²SCAN+rVV10", "starting_structure": "a calculated one from the Open Quantum Materials Database"}, "ground_state": {"method": "r²SCAN+rVV10", "program": "our DFT code", "energy_above_hull_meV_per_atom": 106, "magnetic_order": "none"}, "notes_on_the_results": {"notes": ["Part of Sn 5p lies far down, among the s bands, which pull its lower mark down to −12.1 eV, and can pull its centre too, which comes out at −4.65 eV, so neither is given as a value.", "Within 1.5 eV of the Fermi level the density of states, per eV and atom and averaged over about 0.1 eV, is highest (0.89) at −1.35 eV. Within 1.5 eV of the Fermi level it is lowest (0.28) at −0.30 eV."]}, "run_times": {"this_property": ["Our DFT code, r²SCAN+rVV10 single point with density of states (9 atoms, 486 k-points, 3,072-point k-mesh for the density of states): 77 s on 16 vCPUs (AMD EPYC)."]}}